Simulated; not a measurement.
{"formula": "Ca2CuZn2P3", "space_group": "P6_3/mmc", "property": "point defect", "of": {"defect": "C on P's site", "site": ["P", "4f", "1/3", "2/3", 0.0749]}, "method": {"name": "r²SCAN supercell at one k-point, searched from several starting structures in PBEsol, corrected for its size, and set against HSE06's band edges", "program": "VASP 6.6.1, with our DFT code for the band edges and the permittivity, and pydefect 0.10.1 for the correction", "known_error": "Twenty-four acceptors' levels were 0.26 eV from measured ones on average, and mostly too deep; formation energies were 0.5 eV off for Schottky and Frenkel pairs, nearly all in halides, and a like calculation of neutral oxygen vacancies was 0.8 eV off."}, "notes": ["Charges from +1 to −1 were calculated, in a supercell of 112 atoms whose images lie 10.6 Å apart. There, at one mean-value k-point, away from Γ, VASP relaxed nine defect structures with PBEsol, and then, with r²SCAN, the best at each charge that the defect held. A relaxation stops, often at its first step in the second functional, once it is predicted to gain under 4 meV more in the first or 8 meV in the second, and that gain is counted. One that runs out of steps may have up to 50 meV left. The size correction (after Kumagai and Oba) uses a static permittivity of 16 to 20 by axis. Of two sites it is on the one that is lowest at a charge of −1, by 1.13 eV in PBEsol. Its other charges were started only there, and on another site its levels may differ.", "Only the nearest neighbours are listed, so longer bonds may be left out."], "caution": "The crystal's structure or ground state is in some doubt; see the notes after the results.", "values": {"host_band_gap_eV": 0.88, "stable_charges": [0, -1], "transition_levels": [{"charges": "0/-1", "above_valence_band_eV": 0.02, "below_conduction_band_eV": 0.87, "kind": "shallow acceptor"}], "formation_energy_with_fermi_level_at_valence_band_top_eV": {"0": 2.02, "-1": 2.04}, "formation_energy_with_fermi_level_in_mid_gap_eV": 1.6, "growth_for_these_energies": {"favours_the_defect": "most", "chemical_potentials_from_elements_at_0_K_eV": {"C": 0.0, "P": -1.19}, "in_equilibrium_with": ["elemental C", "solid Ca₃Cu₂Zn₂P₄ from the Materials Project", "solid Cu₅Zn₈ from the Materials Project", "solid Ca₂ZnP₂ (structure by analogy)"]}}, "structure": {"cell": {"a": 4.015, "c": 21.465}, "sites": [["Ca", "4e", 0, 0, 0.1586], ["Cu", "2c", "1/3", "2/3", 0.25], ["Zn", "4f", "1/3", "2/3", 0.5424], ["P", "2d", "1/3", "2/3", 0.75], ["P", "4f", "1/3", "2/3", 0.0749]], "relaxed_in": "r²SCAN", "starting_structure": "a measured one from the Crystallography Open Database"}, "ground_state": {"method": "r²SCAN", "program": "our DFT code", "energy_above_hull_meV_per_atom": 0, "magnetic_order": "none"}, "notes_on_the_results": {"notes": ["Aligned by the mean electrostatic potential, HSE06's valence-band top lies 0.30 eV below r²SCAN's, and its conduction-band bottom 0.14 eV above r²SCAN's, whose gap is 0.45 eV with the supercell's settings. Unless it is said below, a deep level stays put while those edges move, so its depth changes by that edge's shift.", "The level (0/−1) is shallow: no deeper state of its hole was found by a search that began in PBEsol, and a hydrogen-like model with a calculated band mass of 0.37 free-electron masses binds it by roughly 0.016 eV.", "At a charge of −1, it has 4 Zn at 2.09 to 2.32 Å and 3 Ca at 2.77 Å, where P had 4 Zn at 2.42 to 2.52 Å and 3 Ca at 2.93 Å.", "The remaining notes are on the crystal's structure and ground state.", "In r²SCAN, a gap as narrow as this crystal's is often half the real one, or less."]}, "run_times": {"this_property": ["Our DFT code, r²SCAN single point (16 atoms, 72 k-points): 12 s on 4 vCPUs (AMD EPYC).", "Our DFT code, HSE06 single point with band energies (16 atoms, 98 k-points, bands at 1 k-point): 2.2 min on 16 vCPUs (AMD EPYC).", "Our DFT code, r²SCAN single point with band energies (16 atoms, 98 k-points, bands at 4 k-points): 12 s on 4 vCPUs (AMD EPYC).", "Our DFT code, r²SCAN DFPT Γ-point phonons, permittivity and Born charges with their ground state (16 atoms, 162 k-points, further k-points of its own for the field's response): 1.8 min on 16 vCPUs (AMD EPYC).", "pydefect, finite-size charge corrections, 8 runs: 2 to 4 s each on 4 vCPUs, summing to 22 s.", "Its runs, timed or not, include those on the perfect crystal, and any on an element, but not those behind its hull of competing phases."]}}